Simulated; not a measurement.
{"formula": "Ni7AlP2", "space_group": "I4/mmm", "property": "plasma frequency and Fermi velocity", "method": {"name": "r²SCAN", "program": "The DFT code and BoltzTraP2 26.3.1", "known_error": "In our tests on 28 metals, its plasma frequencies missed the measured ones by 13% in the median and were mostly too high, most of all in the magnets Fe and FeSn, at 1.7 and 2.6 times the measured."}, "notes": ["BoltzTraP2 interpolated the bands from 1183 irreducible k-points. The sums over the Fermi surface are at 300 K, without spin–orbit coupling. The plasma frequency is Drude's, unscreened. All electrons are taken to have one mean free path λ, which isn't calculated. Correlations that make electrons heavier are left out."], "structure": {"cell": {"a": 3.6, "c": 17.542}, "sites": [["Ni", "2a", 0, 0, 0], ["Ni", "4d", 0, 0.5, 0.25], ["Ni", "8g", 0, 0.5, 0.1004], ["Al", "2b", 0, 0, 0.5], ["P", "4e", 0, 0, 0.1719]], "relaxed_in": "r²SCAN", "starting_structure": "a calculated one from the Alexandria database"}, "values": {"plasma_frequency_eV": 4.11, "rms_fermi_velocity_1e5_m_per_s": 3.91, "resistivity_times_mean_free_path_1e-16_ohm_m2": 13.8, "lowest_plasma_frequency_eV": 3.87, "highest_plasma_frequency_eV": 4.23, "resistivity_times_mean_free_path_along_best_axis_1e-16_ohm_m2": 12.3, "resistivity_times_mean_free_path_along_worst_axis_1e-16_ohm_m2": 18.2}, "ground_state": {"method": "r²SCAN", "program": "dft", "energy_above_hull_meV_per_atom": 9, "magnetic_order": "none"}, "notes_on_the_results": {"notes": ["The plasma frequency is 4.23 eV in the ab plane and 3.87 along c, with a root mean square of 4.11. On their own k-mesh, these sums have 0.48 states per eV and atom at the Fermi level.", "The resistivity times λ is 12.3 × 10⁻¹⁶ Ω m² in the ab plane and 18.2 along c, with a harmonic mean of 13.8."]}, "run_times": {"this_property": ["r²SCAN single point with band energies (10 atoms, 512 k-points, bands at 72 k-points): 20 s on 4 vCPUs (AMD EPYC).", "r²SCAN single point with band energies, 7 runs (10 atoms, 512 k-points): from 11 s (bands at 180 k-points) to 18 s (bands at 591 k-points) on 16 vCPUs (AMD EPYC), summing to 1.7 min.", "BoltzTraP2, band interpolation and Boltzmann transport, 4 runs (10 atoms, 10 bands): from 5 s (72 irreducible k-points) to 14 s (1,183 irreducible k-points) on 4 vCPUs (Intel Xeon), summing to 33 s.", "Together these used 30 vCPU-minutes."]}}